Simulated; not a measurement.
{"formula": "Rb3Ce2USe6", "space_group": "C2/m", "property": "a calculation that gave no result", "of": {"calculation": "an absorption spectrum", "settings": {"gap": "HSE06", "wavelength": 589, "thickness": 500}}, "method": {"name": "an absorption spectrum, for the crystal as relaxed in r²SCAN+rVV10", "program": "dft"}, "notes": ["The remaining notes are on the crystal's structure and ground state.", "r²SCAN leaves the 4f electron of trivalent Ce at the Fermi level, which can make an insulator a metal. A partly filled 4f shell has several states in r²SCAN, and a calculation can end in one that is up to 0.1 eV per atom above the lowest.", "A partly filled 5f shell has several states in r²SCAN, and a calculation can end in one that is up to 0.1 eV per atom above the lowest, with another gap and another ranking of the magnetic orders.", "The ground state's moments on uranium are the spins alone, without the orbital moments that spin–orbit coupling brings. The real moments on uranium, and their order, may be quite different, or they may vanish.", "Beside the open 4f shell of trivalent Ce, Eu or Yb, the gap in r²SCAN+rVV10 usually opens at the 4f levels, and was 4 to 8 times too narrow in our tests on five oxides.", "r²SCAN+rVV10 can choose the wrong magnetic order, or give one to a crystal that really has none."], "caution": "The crystal's structure or ground state is in some doubt; see the notes after the results.", "structure": {"cell": {"a": 7.581, "b": 13.131, "c": 8.284, "beta": 107.76}, "sites": [["Rb", "2a", 0, 0, 0], ["Rb", "4g", 0, 0.3325, 0], ["Ce", "4h", 0, 0.1666, 0.5], ["U", "2d", 0, 0.5, 0.5], ["Se", "4i", 0.237, 0, 0.703], ["Se", "8j", 0.2329, 0.3347, 0.7027]], "relaxed_in": "r²SCAN+rVV10", "starting_structure": "a calculated one from the Alexandria database"}, "ground_state": {"method": "r²SCAN+rVV10", "program": "dft", "energy_above_hull_meV_per_atom": 0, "magnetic_order": "ferromagnetic", "kind_of_order_is_decided_in_this_method": false}, "notes_on_the_results": {"notes": ["The electrons settled in another state when the spectrum was calculated.", "The remaining notes are on the crystal's structure and ground state.", "The magnetic order is undecided, since the lowest states are too close to rank with confidence.", "The gap depends on the order: in r²SCAN+rVV10 and on the same k-points, another state, with opposed spins and no net moment, has a gap that is 0.05 eV wider."]}, "run_times": {"this_calculation": ["r²SCAN+rVV10 single point with independent-particle optics (12 atoms, 100 k-points, 1 k-point for the optics, 53 empty bands, spin-polarised): 3.2 min on 16 vCPUs (AMD EPYC)."]}}